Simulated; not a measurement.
{"formula": "MgTa2Ir3Sb3", "space_group": "Cc", "property": "effective masses", "method": {"name": "r²SCAN without spin–orbit coupling or phonons, as the bare bands' conductivity masses, averaged over each edge's carriers at 300 K", "program": "The DFT code and BoltzTraP2 26.3.1", "known_error": "In our tests against HSE06 with spin–orbit coupling, r²SCAN's mean masses were 8% off for the electrons of 12 semiconductors and 13% off for the holes of nine, which were mostly too light."}, "notes": ["A carrier's mass is the harmonic mean over directions.", "The distance to the next band is the least at one k-point, among the states within 0.1 eV of the edge.", "Spin–orbit coupling on its heavy atoms can change the masses markedly.", "Coordinates of k are in the reciprocal axes of the conventional cell."], "caution": "The crystal's structure or ground state is in some doubt; see the notes after the results.", "structure": {"cell": {"a": 7.608, "b": 13.17, "c": 7.614, "beta": 109.51}, "sites": [["Mg", "4a", 0, 0.0856, 0], ["Ta", "4a", 0.0027, 0.2517, 0.5052], ["Ta", "4a", 0.0048, 0.4168, 0.0051], ["Ir", "4a", 0.3644, 0.4065, 0.1145], ["Ir", "4a", 0.3721, 0.2402, 0.6373], ["Ir", "4a", 0.3969, 0.0833, 0.1368], ["Sb", "4a", 0.2417, 0.0774, 0.7565], ["Sb", "4a", 0.2508, 0.2468, 0.2578], ["Sb", "4a", 0.2662, 0.4198, 0.7488]], "relaxed_in": "r²SCAN", "starting_structure": "a calculated one from the Open Quantum Materials Database"}, "values": {"electron_mass_mₑ": 0.64, "electron_masses_by_direction_mₑ": {"along b": 0.53, "at 18° from the normal to the ab plane": 0.6, "at 18° from a": 0.86}, "electron_density_of_states_mass_mₑ": 0.62, "effective_density_of_conduction_states_at_300_K_per_cm3": 1.2e+19, "conduction_bottom_at": "zone-boundary point k = (0, 1, 0)", "distance_to_the_next_conduction_band_eV": 0.58, "hole_mass_mₑ": 1.8, "hole_masses_by_direction_mₑ": {"at 5° from c": 0.72, "at 5° from the normal to the bc plane": 5.9, "along b": 7.9}, "hole_density_of_states_mass_mₑ": 5.0, "effective_density_of_valence_states_at_300_K_per_cm3": 2.8e+20, "valence_top_at": "near k = (0.54, 0.3, −0.04)", "distance_to_the_next_valence_band_eV": 0.11}, "ground_state": {"method": "r²SCAN", "program": "dft", "energy_above_hull_meV_per_atom": 0, "magnetic_order": "none"}, "notes_on_the_results": {"notes": ["The remaining notes are on the crystal's structure and ground state.", "Without spin–orbit coupling, a narrow gap in r²SCAN of a compound of Sb, Te, Hg or Tl can be too wide as well as too narrow."]}, "run_times": {"this_property": ["r²SCAN single point with band energies, 5 runs (18 atoms, 3×3×3 k-mesh): from 18 s (bands at 52 k-points) to 88 s (bands at 320 k-points) on 16 vCPUs (AMD EPYC), summing to 5.2 min.", "r²SCAN single point with band energies (18 atoms, 3×3×3 k-mesh, bands at 1 k-point): 21 s on 4 vCPUs (AMD EPYC).", "BoltzTraP2, band interpolation and Boltzmann transport (18 atoms, 7 bands, 576 irreducible k-points): 5 s on 4 vCPUs (Intel Xeon).", "Together these used 84 vCPU-minutes."]}}